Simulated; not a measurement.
{"series": "on hydroxylated monoclinic HfO₂(-111), with 2.3 terminal OH and 2.3 bridging OH per nm²: M(C₅H₅)₂ binds at O–H and loses Cp as CpH", "what_changes": "the central atom M", "about": "These values are gathered from the members' own records, and the series may have further members that aren't given here. A pair of members is compared in the methods that have both. The methods disagree on it if two put it in opposite orders, each by more than any stated margin, and it's otherwise too close to tell if one is within that margin. Signs are counted likewise. A percentage is null where the mean size is within the margin. Agreement between methods doesn't show that they're right.", "quantities": [{"quantity": "the barrier from the lowest earlier minimum on the surface to the saddle, in eV", "methods_and_checks": ["Plane-wave PAW DFT on slabs in the DFT code, with no zero-point terms. A learned potential proposed the structures, r²SCAN+rVV10 converged them, and any other method is a single point on those. This sort of step missed our check against measurements. Against 4 measured apparent activation energies, of silanes with silica's OH and of water with Al–CH₃, with zero-point terms added, r²SCAN+rVV10 was off by 0.27 eV on average (31% of their mean size), and too low in 2. On the same structures the error was 0.26 eV (30%) in HSE06-D3(BJ), 0.28 eV (33%) in rev-vdW-DF2, 0.48 eV (56%) in RPBE. Of 5 differences over 0.3 eV between those cases, r²SCAN+rVV10 had the right sign in 3, and was off by 0.45 eV (55%) on average. One reference was measured in supercritical CO₂, and one is our slope through two measured rates. No barrier of a metal precursor, or on a nitride, was checked. As a rough test of energies, one molecule's ligand exchanges in r²SCAN+rVV10 released this share of a whole cycle's measured heat, which includes the film's condensation: 72% for Al₂O₃. RPBE has no dispersion term, so can put a state that dispersion binds, as it does a large adsorbed molecule, far too high. The methods' agreement is therefore also counted without it."], "members": [{"member": "Co", "note": "Its own record lists a doubt. It counts from the gas bound at another site. Its path starts with a bond already parted, so its barrier may be only a later part's.", "r²SCAN+rVV10": 1.24, "HSE06-D3(BJ)": 1.2, "rev-vdW-DF2": 1.23, "RPBE": 1.59}, {"member": "Fe", "note": "Its own record lists a doubt. The program warned of one of its states in rev-vdW-DF2 and RPBE.", "r²SCAN+rVV10": 2.09, "HSE06-D3(BJ)": 1.9, "rev-vdW-DF2": 2.43, "RPBE": 2.62, "ωB97M-V": 2.04}, {"member": "Ni", "note": "Its own record lists a doubt. Its barrier is out of a deeper well, in which a ligand has passed to the surface.", "r²SCAN+rVV10": 1.26, "HSE06-D3(BJ)": 1.39, "rev-vdW-DF2": 1.06, "RPBE": 1.4, "ωB97M-V": 1.53}, {"member": "Ru", "note": "Its own record lists a doubt. Its largest rise ends at a product far above its lowest.", "r²SCAN+rVV10": 1.91, "HSE06-D3(BJ)": 2.11, "rev-vdW-DF2": 1.8, "RPBE": 2.06, "ωB97M-V": 2.21}], "agreement": {"margin": 0.03, "all methods but RPBE": {"on_each_member's_sign": {"agree": 4, "disagree": 0}, "on_each_pair's_order": {"agree": 4, "disagree": 2}}, "all methods": {"on_each_member's_sign": {"agree": 4, "disagree": 0}, "on_each_pair's_order": {"agree": 4, "disagree": 2}}, "HSE06-D3(BJ) against r²SCAN+rVV10": {"on_each_member's_sign": {"agree": 4, "disagree": 0}, "on_each_pair's_order": {"agree": 4, "disagree": 1, "too_close_to_tell": 1}, "mean_difference": 0.025, "mean_absolute_difference_as_percent_of_the_mean_size": 8.6, "mean_absolute_difference_in_changes_between_members_as_percent_of_their_mean_size": 41.9}, "rev-vdW-DF2 against r²SCAN+rVV10": {"on_each_member's_sign": {"agree": 4, "disagree": 0}, "on_each_pair's_order": {"agree": 5, "disagree": 0, "too_close_to_tell": 1}, "mean_difference": 0.005, "mean_absolute_difference_as_percent_of_the_mean_size": 10.2, "mean_absolute_difference_in_changes_between_members_as_percent_of_their_mean_size": 53.8}, "ωB97M-V against r²SCAN+rVV10": {"on_each_member's_sign": {"agree": 3, "disagree": 0}, "on_each_pair's_order": {"agree": 2, "disagree": 1}, "mean_difference": 0.173, "mean_absolute_difference_as_percent_of_the_mean_size": 11.8, "mean_absolute_difference_in_changes_between_members_as_percent_of_their_mean_size": 42.2}, "RPBE against r²SCAN+rVV10": {"on_each_member's_sign": {"agree": 4, "disagree": 0}, "on_each_pair's_order": {"agree": 5, "disagree": 0, "too_close_to_tell": 1}, "mean_difference": 0.293, "mean_absolute_difference_as_percent_of_the_mean_size": 18.0, "mean_absolute_difference_in_changes_between_members_as_percent_of_their_mean_size": 42.8}}}, {"quantity": "the largest rise on the whole way from the reactants to the products, any desorption included, in eV", "methods_and_checks": ["Plane-wave PAW DFT on slabs in the DFT code, with no zero-point terms. A learned potential proposed the structures, r²SCAN+rVV10 converged them, and any other method is a single point on those. This sort of step missed our check against measurements. Against 4 measured apparent activation energies, of silanes with silica's OH and of water with Al–CH₃, with zero-point terms added, r²SCAN+rVV10 was off by 0.27 eV on average (31% of their mean size), and too low in 2. On the same structures the error was 0.26 eV (30%) in HSE06-D3(BJ), 0.28 eV (33%) in rev-vdW-DF2, 0.48 eV (56%) in RPBE. Of 5 differences over 0.3 eV between those cases, r²SCAN+rVV10 had the right sign in 3, and was off by 0.45 eV (55%) on average. One reference was measured in supercritical CO₂, and one is our slope through two measured rates. No barrier of a metal precursor, or on a nitride, was checked. As a rough test of energies, one molecule's ligand exchanges in r²SCAN+rVV10 released this share of a whole cycle's measured heat, which includes the film's condensation: 72% for Al₂O₃. RPBE has no dispersion term, so can put a state that dispersion binds, as it does a large adsorbed molecule, far too high. The methods' agreement is therefore also counted without it."], "members": [{"member": "Co", "note": "Its own record lists a doubt. It counts from the gas bound at another site. Its path starts with a bond already parted, so its barrier may be only a later part's.", "r²SCAN+rVV10": 1.24, "HSE06-D3(BJ)": 1.2, "rev-vdW-DF2": 1.53, "RPBE": 1.86}, {"member": "Fe", "note": "Its own record lists a doubt. The program warned of one of its states in rev-vdW-DF2 and RPBE.", "r²SCAN+rVV10": 2.09, "HSE06-D3(BJ)": 1.9, "rev-vdW-DF2": 2.43, "RPBE": 2.94, "ωB97M-V": 2.04}, {"member": "Ni", "note": "Its own record lists a doubt. Its barrier is out of a deeper well, in which a ligand has passed to the surface.", "r²SCAN+rVV10": 1.26, "HSE06-D3(BJ)": 1.45, "rev-vdW-DF2": 1.06, "RPBE": 1.74, "ωB97M-V": 1.53}, {"member": "Ru", "note": "Its own record lists a doubt. Its largest rise ends at a product far above its lowest.", "r²SCAN+rVV10": 2.96, "HSE06-D3(BJ)": 3.1, "rev-vdW-DF2": 2.75, "RPBE": 2.36, "ωB97M-V": 3.1}], "agreement": {"margin": 0.03, "all methods but RPBE": {"on_each_member's_sign": {"agree": 4, "disagree": 0}, "on_each_pair's_order": {"agree": 5, "disagree": 1}}, "all methods": {"on_each_member's_sign": {"agree": 4, "disagree": 0}, "on_each_pair's_order": {"agree": 4, "disagree": 2}}, "HSE06-D3(BJ) against r²SCAN+rVV10": {"on_each_member's_sign": {"agree": 4, "disagree": 0}, "on_each_pair's_order": {"agree": 5, "disagree": 0, "too_close_to_tell": 1}, "mean_difference": 0.025, "mean_absolute_difference_as_percent_of_the_mean_size": 7.4, "mean_absolute_difference_in_changes_between_members_as_percent_of_their_mean_size": 22.0}, "rev-vdW-DF2 against r²SCAN+rVV10": {"on_each_member's_sign": {"agree": 4, "disagree": 0}, "on_each_pair's_order": {"agree": 5, "disagree": 0, "too_close_to_tell": 1}, "mean_difference": 0.055, "mean_absolute_difference_as_percent_of_the_mean_size": 13.8, "mean_absolute_difference_in_changes_between_members_as_percent_of_their_mean_size": 35.7}, "ωB97M-V against r²SCAN+rVV10": {"on_each_member's_sign": {"agree": 3, "disagree": 0}, "on_each_pair's_order": {"agree": 3, "disagree": 0}, "mean_difference": 0.12, "mean_absolute_difference_as_percent_of_the_mean_size": 7.3, "mean_absolute_difference_in_changes_between_members_as_percent_of_their_mean_size": 18.8}, "RPBE against r²SCAN+rVV10": {"on_each_member's_sign": {"agree": 4, "disagree": 0}, "on_each_pair's_order": {"agree": 4, "disagree": 1, "too_close_to_tell": 1}, "mean_difference": 0.338, "mean_absolute_difference_as_percent_of_the_mean_size": 33.8, "mean_absolute_difference_in_changes_between_members_as_percent_of_their_mean_size": 75.0}}}, {"quantity": "the saddle's energy from the gas, in eV", "methods_and_checks": ["Plane-wave PAW DFT on slabs in the DFT code, with no zero-point terms. A learned potential proposed the structures, r²SCAN+rVV10 converged them, and any other method is a single point on those. This sort of step missed our check against measurements. Against 4 measured apparent activation energies, of silanes with silica's OH and of water with Al–CH₃, with zero-point terms added, r²SCAN+rVV10 was off by 0.27 eV on average (31% of their mean size), and too low in 2. On the same structures the error was 0.26 eV (30%) in HSE06-D3(BJ), 0.28 eV (33%) in rev-vdW-DF2, 0.48 eV (56%) in RPBE. Of 5 differences over 0.3 eV between those cases, r²SCAN+rVV10 had the right sign in 3, and was off by 0.45 eV (55%) on average. One reference was measured in supercritical CO₂, and one is our slope through two measured rates. No barrier of a metal precursor, or on a nitride, was checked. As a rough test of energies, one molecule's ligand exchanges in r²SCAN+rVV10 released this share of a whole cycle's measured heat, which includes the film's condensation: 72% for Al₂O₃. RPBE has no dispersion term, so can put a state that dispersion binds, as it does a large adsorbed molecule, far too high. The methods' agreement is therefore also counted without it."], "members": [{"member": "Co", "note": "Its own record lists a doubt. Its path starts with a bond already parted, so its barrier may be only a later part's.", "r²SCAN+rVV10": 0.22, "HSE06-D3(BJ)": 0.17, "rev-vdW-DF2": 0.42, "RPBE": 1.86}, {"member": "Fe", "note": "Its own record lists a doubt. The program warned of one of its states in rev-vdW-DF2 and RPBE.", "r²SCAN+rVV10": 1.23, "HSE06-D3(BJ)": 0.97, "rev-vdW-DF2": 1.76, "RPBE": 2.94, "ωB97M-V": 1.15}, {"member": "Ni", "note": "Its own record lists a doubt. Its barrier is out of a deeper well, in which a ligand has passed to the surface. Its saddle is very loose, or another motion's.", "r²SCAN+rVV10": 0.17, "HSE06-D3(BJ)": 0.11, "rev-vdW-DF2": 0.35, "RPBE": 1.74, "ωB97M-V": 0.4}, {"member": "Ru", "note": "Its own record lists a doubt. Its largest rise ends at a product far above its lowest.", "r²SCAN+rVV10": 1.11, "HSE06-D3(BJ)": 1.15, "rev-vdW-DF2": 1.16, "RPBE": 2.34, "ωB97M-V": 1.36}], "agreement": {"margin": 0.03, "all methods but RPBE": {"on_each_member's_sign": {"agree": 4, "disagree": 0}, "on_each_pair's_order": {"agree": 5, "disagree": 1}}, "all methods": {"on_each_member's_sign": {"agree": 4, "disagree": 0}, "on_each_pair's_order": {"agree": 5, "disagree": 1}}, "HSE06-D3(BJ) against r²SCAN+rVV10": {"on_each_member's_sign": {"agree": 4, "disagree": 0}, "on_each_pair's_order": {"agree": 5, "disagree": 1}, "mean_difference": -0.0825, "mean_absolute_difference_as_percent_of_the_mean_size": 15.0, "mean_absolute_difference_in_changes_between_members_as_percent_of_their_mean_size": 22.4}, "rev-vdW-DF2 against r²SCAN+rVV10": {"on_each_member's_sign": {"agree": 4, "disagree": 0}, "on_each_pair's_order": {"agree": 6, "disagree": 0}, "mean_difference": 0.24, "mean_absolute_difference_as_percent_of_the_mean_size": 35.2, "mean_absolute_difference_in_changes_between_members_as_percent_of_their_mean_size": 35.9}, "ωB97M-V against r²SCAN+rVV10": {"on_each_member's_sign": {"agree": 3, "disagree": 0}, "on_each_pair's_order": {"agree": 2, "disagree": 1}, "mean_difference": 0.133, "mean_absolute_difference_as_percent_of_the_mean_size": 22.3, "mean_absolute_difference_in_changes_between_members_as_percent_of_their_mean_size": 31.1}, "RPBE against r²SCAN+rVV10": {"on_each_member's_sign": {"agree": 4, "disagree": 0}, "on_each_pair's_order": {"agree": 6, "disagree": 0}, "mean_difference": 1.54, "mean_absolute_difference_as_percent_of_the_mean_size": 225.3, "mean_absolute_difference_in_changes_between_members_as_percent_of_their_mean_size": 37.1}}}, {"quantity": "the adsorption energy, in eV", "methods_and_checks": ["Plane-wave PAW DFT on slabs in the DFT code, with no zero-point terms. A learned potential proposed the structures, r²SCAN+rVV10 converged them, and any other method is a single point on those. This sort of step missed our check against measurements. Against 4 measured apparent activation energies, of silanes with silica's OH and of water with Al–CH₃, with zero-point terms added, r²SCAN+rVV10 was off by 0.27 eV on average (31% of their mean size), and too low in 2. On the same structures the error was 0.26 eV (30%) in HSE06-D3(BJ), 0.28 eV (33%) in rev-vdW-DF2, 0.48 eV (56%) in RPBE. Of 5 differences over 0.3 eV between those cases, r²SCAN+rVV10 had the right sign in 3, and was off by 0.45 eV (55%) on average. One reference was measured in supercritical CO₂, and one is our slope through two measured rates. No barrier of a metal precursor, or on a nitride, was checked. As a rough test of energies, one molecule's ligand exchanges in r²SCAN+rVV10 released this share of a whole cycle's measured heat, which includes the film's condensation: 72% for Al₂O₃. RPBE has no dispersion term, so can put a state that dispersion binds, as it does a large adsorbed molecule, far too high. The methods' agreement is therefore also counted without it."], "members": [{"member": "Co", "note": "Its own record lists a doubt. Its path starts with a bond already parted, so its barrier may be only a later part's.", "r²SCAN+rVV10": -1.02, "HSE06-D3(BJ)": -1.03, "rev-vdW-DF2": -0.82, "RPBE": 0.26}, {"member": "Fe", "note": "Its own record lists a doubt.", "r²SCAN+rVV10": -0.86, "HSE06-D3(BJ)": -0.93, "rev-vdW-DF2": -0.67, "RPBE": 0.32, "ωB97M-V": -0.89}, {"member": "Ni", "note": "Its own record lists a doubt. Its barrier is out of a deeper well, in which a ligand has passed to the surface.", "r²SCAN+rVV10": -0.92, "HSE06-D3(BJ)": -0.97, "rev-vdW-DF2": -0.71, "RPBE": 0.35, "ωB97M-V": -0.95}, {"member": "Ru", "note": "Its own record lists a doubt. Its largest rise ends at a product far above its lowest.", "r²SCAN+rVV10": -0.8, "HSE06-D3(BJ)": -0.96, "rev-vdW-DF2": -0.64, "RPBE": 0.28, "ωB97M-V": -0.84}], "agreement": {"margin": 0.03, "all methods but RPBE": {"on_each_member's_sign": {"agree": 4, "disagree": 0}, "on_each_pair's_order": {"agree": 4, "disagree": 0, "too_close_to_tell": 2}}, "all methods": {"on_each_member's_sign": {"agree": 0, "disagree": 4}, "on_each_pair's_order": {"agree": 2, "disagree": 2, "too_close_to_tell": 2}}, "HSE06-D3(BJ) against r²SCAN+rVV10": {"on_each_member's_sign": {"agree": 4, "disagree": 0}, "on_each_pair's_order": {"agree": 4, "disagree": 0, "too_close_to_tell": 2}, "mean_difference": -0.0725, "mean_absolute_difference_as_percent_of_the_mean_size": 8.1, "mean_absolute_difference_in_changes_between_members_as_percent_of_their_mean_size": 65.3}, "rev-vdW-DF2 against r²SCAN+rVV10": {"on_each_member's_sign": {"agree": 4, "disagree": 0}, "on_each_pair's_order": {"agree": 5, "disagree": 0, "too_close_to_tell": 1}, "mean_difference": 0.19, "mean_absolute_difference_as_percent_of_the_mean_size": 21.1, "mean_absolute_difference_in_changes_between_members_as_percent_of_their_mean_size": 22.2}, "ωB97M-V against r²SCAN+rVV10": {"on_each_member's_sign": {"agree": 3, "disagree": 0}, "on_each_pair's_order": {"agree": 3, "disagree": 0}, "mean_difference": -0.0333, "mean_absolute_difference_as_percent_of_the_mean_size": 3.9, "mean_absolute_difference_in_changes_between_members_as_percent_of_their_mean_size": 8.3}, "RPBE against r²SCAN+rVV10": {"on_each_member's_sign": {"agree": 0, "disagree": 4}, "on_each_pair's_order": {"agree": 2, "disagree": 2, "too_close_to_tell": 2}, "mean_difference": 1.2, "mean_absolute_difference_as_percent_of_the_mean_size": 133.6, "mean_absolute_difference_in_changes_between_members_as_percent_of_their_mean_size": 95.8}}}, {"quantity": "the reaction energy, in eV", "methods_and_checks": ["Plane-wave PAW DFT on slabs in the DFT code, with no zero-point terms. A learned potential proposed the structures, r²SCAN+rVV10 converged them, and any other method is a single point on those. This sort of step missed our check against measurements. Against 4 measured apparent activation energies, of silanes with silica's OH and of water with Al–CH₃, with zero-point terms added, r²SCAN+rVV10 was off by 0.27 eV on average (31% of their mean size), and too low in 2. On the same structures the error was 0.26 eV (30%) in HSE06-D3(BJ), 0.28 eV (33%) in rev-vdW-DF2, 0.48 eV (56%) in RPBE. Of 5 differences over 0.3 eV between those cases, r²SCAN+rVV10 had the right sign in 3, and was off by 0.45 eV (55%) on average. One reference was measured in supercritical CO₂, and one is our slope through two measured rates. No barrier of a metal precursor, or on a nitride, was checked. As a rough test of energies, one molecule's ligand exchanges in r²SCAN+rVV10 released this share of a whole cycle's measured heat, which includes the film's condensation: 72% for Al₂O₃. RPBE has no dispersion term, so can put a state that dispersion binds, as it does a large adsorbed molecule, far too high. The methods' agreement is therefore also counted without it."], "members": [{"member": "Co", "note": "Its own record lists a doubt. In HSE06-D3(BJ) another of its products lies lower. Its path starts with a bond already parted, so its barrier may be only a later part's.", "r²SCAN+rVV10": -0.06, "HSE06-D3(BJ)": -0.17, "rev-vdW-DF2": 0.11, "RPBE": 0.78}, {"member": "Fe", "note": "Its own record lists a doubt. In HSE06-D3(BJ) and ωB97M-V another of its products lies lower.", "r²SCAN+rVV10": 0.68, "HSE06-D3(BJ)": 0.42, "rev-vdW-DF2": 1.23, "RPBE": 1.7, "ωB97M-V": 0.6}, {"member": "Ni", "note": "Its own record lists a doubt. Its barrier is out of a deeper well, in which a ligand has passed to the surface.", "r²SCAN+rVV10": -0.1, "HSE06-D3(BJ)": -0.1, "rev-vdW-DF2": -0.23, "RPBE": 0.54, "ωB97M-V": -0.03}, {"member": "Ru", "note": "Its own record lists a doubt. Its largest rise ends at a product far above its lowest.", "r²SCAN+rVV10": 0.76, "HSE06-D3(BJ)": 0.75, "rev-vdW-DF2": 0.91, "RPBE": 1.7, "ωB97M-V": 0.84}], "agreement": {"margin": 0.03, "all methods but RPBE": {"on_each_member's_sign": {"agree": 2, "disagree": 1, "too_close_to_tell": 1}, "on_each_pair's_order": {"agree": 4, "disagree": 2}}, "all methods": {"on_each_member's_sign": {"agree": 2, "disagree": 2}, "on_each_pair's_order": {"agree": 4, "disagree": 2}}, "HSE06-D3(BJ) against r²SCAN+rVV10": {"on_each_member's_sign": {"agree": 4, "disagree": 0}, "on_each_pair's_order": {"agree": 5, "disagree": 1}, "mean_difference": -0.095, "mean_absolute_difference_as_percent_of_the_mean_size": 23.8, "mean_absolute_difference_in_changes_between_members_as_percent_of_their_mean_size": 26.5}, "rev-vdW-DF2 against r²SCAN+rVV10": {"on_each_member's_sign": {"agree": 3, "disagree": 1}, "on_each_pair's_order": {"agree": 5, "disagree": 1}, "mean_difference": 0.185, "mean_absolute_difference_as_percent_of_the_mean_size": 62.5, "mean_absolute_difference_in_changes_between_members_as_percent_of_their_mean_size": 62.0}, "ωB97M-V against r²SCAN+rVV10": {"on_each_member's_sign": {"agree": 2, "disagree": 0, "too_close_to_tell": 1}, "on_each_pair's_order": {"agree": 3, "disagree": 0}, "mean_difference": 0.0233, "mean_absolute_difference_as_percent_of_the_mean_size": 14.9, "mean_absolute_difference_in_changes_between_members_as_percent_of_their_mean_size": 18.6}, "RPBE against r²SCAN+rVV10": {"on_each_member's_sign": {"agree": 2, "disagree": 2}, "on_each_pair's_order": {"agree": 5, "disagree": 0, "too_close_to_tell": 1}, "mean_difference": 0.86, "mean_absolute_difference_as_percent_of_the_mean_size": 215.0, "mean_absolute_difference_in_changes_between_members_as_percent_of_their_mean_size": 37.3}}}]}